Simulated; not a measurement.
{"series": "Monolayers of α-In₂Se₃'s type, with S–Ga–S–Ga–X from the bottom", "what_changes": "the element X", "about": "These values are gathered from the members' own records, and the series may have further members that aren't given here. A pair of members is compared in the methods that have both. The methods disagree on it if two put it in opposite orders, each by more than any stated margin, and it's otherwise too close to tell if one is within that margin. Signs are counted likewise. A percentage is null where the mean size is within the margin. Agreement between methods doesn't show that they're right.", "quantities": [{"quantity": "the size of the polarisation, in pC/m", "methods_and_checks": ["Plane-wave PAW DFT in VASP, for free-standing layers with static nuclei, each in its method's own structure. Any values in HSE06 or the RPA are instead single points on the r²SCAN+rVV10 structures. Each layer's type of structure is assumed, and it may never have been made in that form. The cell is hexagonal, with 5 atoms. In the polar form the planes are stacked as AbBcA from the bottom, so that the lower metal is fourfold and the upper one sixfold, and reversal swaps those. The polar shift is the middle anion's height over the metals' mean. A metal counts as sixfold if its second distance to that anion is under 1.38 times its first, unless both metals' are over 1.3 times and they have slid over 0.3 of the lattice constant from the stacking AbCaB. The barrier is the top of the path over the polar form, with that form's lattice held. Polarisations, energies and gaps weren't checked against measurements. r²SCAN+rVV10's polar displacements are 21% off those measured in bulk crystals."], "members": [{"member": "Ga₂S₂Se (S–Ga–S–Ga–Se from the bottom)", "note": "Its two polarities differ, and r²SCAN+rVV10's barrier back is 53 meV.", "r²SCAN+rVV10": 11.45, "r²SCAN": 11.21, "PBEsol": 10.36, "LDA": 10.8, "HSE06": 11.99}, {"member": "Ga₂S₃", "r²SCAN+rVV10": 14.13, "r²SCAN": 13.96, "PBEsol": 13.09, "LDA": 13.41, "HSE06": 14.72}], "agreement": {"margin": 0.1, "all methods": {"on_each_member's_sign": {"agree": 2, "disagree": 0}, "on_each_pair's_order": {"agree": 1, "disagree": 0}}, "r²SCAN against r²SCAN+rVV10": {"on_each_member's_sign": {"agree": 2, "disagree": 0}, "on_each_pair's_order": {"agree": 1, "disagree": 0}, "mean_difference": -0.205, "mean_absolute_difference_as_percent_of_the_mean_size": 1.6, "mean_absolute_difference_in_changes_between_members_as_percent_of_their_mean_size": 2.6}, "PBEsol against r²SCAN+rVV10": {"on_each_member's_sign": {"agree": 2, "disagree": 0}, "on_each_pair's_order": {"agree": 1, "disagree": 0}, "mean_difference": -1.07, "mean_absolute_difference_as_percent_of_the_mean_size": 8.3, "mean_absolute_difference_in_changes_between_members_as_percent_of_their_mean_size": 1.9}, "LDA against r²SCAN+rVV10": {"on_each_member's_sign": {"agree": 2, "disagree": 0}, "on_each_pair's_order": {"agree": 1, "disagree": 0}, "mean_difference": -0.685, "mean_absolute_difference_as_percent_of_the_mean_size": 5.4, "mean_absolute_difference_in_changes_between_members_as_percent_of_their_mean_size": 2.6}, "HSE06 against r²SCAN+rVV10": {"on_each_member's_sign": {"agree": 2, "disagree": 0}, "on_each_pair's_order": {"agree": 1, "disagree": 0}, "mean_difference": 0.565, "mean_absolute_difference_as_percent_of_the_mean_size": 4.4, "mean_absolute_difference_in_changes_between_members_as_percent_of_their_mean_size": 1.9}}}, {"quantity": "the barrier to uniform reversal with the lattice held, in meV per cell", "methods_and_checks": ["Plane-wave PAW DFT in VASP, for free-standing layers with static nuclei, each in its method's own structure. Any values in HSE06 or the RPA are instead single points on the r²SCAN+rVV10 structures. Each layer's type of structure is assumed, and it may never have been made in that form. The cell is hexagonal, with 5 atoms. In the polar form the planes are stacked as AbBcA from the bottom, so that the lower metal is fourfold and the upper one sixfold, and reversal swaps those. The polar shift is the middle anion's height over the metals' mean. A metal counts as sixfold if its second distance to that anion is under 1.38 times its first, unless both metals' are over 1.3 times and they have slid over 0.3 of the lattice constant from the stacking AbCaB. The barrier is the top of the path over the polar form, with that form's lattice held. Polarisations, energies and gaps weren't checked against measurements. r²SCAN+rVV10's polar displacements are 21% off those measured in bulk crystals."], "members": [{"member": "Ga₂S₂Se (S–Ga–S–Ga–Se from the bottom)", "note": "Its two polarities differ, and r²SCAN+rVV10's barrier back is 53 meV.", "r²SCAN+rVV10": 82.91, "r²SCAN": 65.74, "PBEsol": 120.54, "LDA": 133.11, "HSE06": 65.3}, {"member": "Ga₂S₃", "r²SCAN+rVV10": 92.32, "r²SCAN": 75.21, "PBEsol": 119.91, "LDA": 127.86, "HSE06": 75.04}], "agreement": {"margin": 0.5, "all methods": {"on_each_member's_sign": {"agree": 2, "disagree": 0}, "on_each_pair's_order": {"agree": 0, "disagree": 1}}, "r²SCAN against r²SCAN+rVV10": {"on_each_member's_sign": {"agree": 2, "disagree": 0}, "on_each_pair's_order": {"agree": 1, "disagree": 0}, "mean_difference": -17.1, "mean_absolute_difference_as_percent_of_the_mean_size": 19.6, "mean_absolute_difference_in_changes_between_members_as_percent_of_their_mean_size": 0.6}, "PBEsol against r²SCAN+rVV10": {"on_each_member's_sign": {"agree": 2, "disagree": 0}, "on_each_pair's_order": {"agree": 0, "disagree": 1}, "mean_difference": 32.6, "mean_absolute_difference_as_percent_of_the_mean_size": 37.2, "mean_absolute_difference_in_changes_between_members_as_percent_of_their_mean_size": 106.7}, "LDA against r²SCAN+rVV10": {"on_each_member's_sign": {"agree": 2, "disagree": 0}, "on_each_pair's_order": {"agree": 0, "disagree": 1}, "mean_difference": 42.9, "mean_absolute_difference_as_percent_of_the_mean_size": 48.9, "mean_absolute_difference_in_changes_between_members_as_percent_of_their_mean_size": 155.8}, "HSE06 against r²SCAN+rVV10": {"on_each_member's_sign": {"agree": 2, "disagree": 0}, "on_each_pair's_order": {"agree": 1, "disagree": 0}, "mean_difference": -17.4, "mean_absolute_difference_as_percent_of_the_mean_size": 19.9, "mean_absolute_difference_in_changes_between_members_as_percent_of_their_mean_size": 3.5}}}, {"quantity": "the energy with sixfold metals and the middle anion centred (AbCaB) over the polar form's, on that form's lattice, in meV per cell", "methods_and_checks": ["Plane-wave PAW DFT in VASP, for free-standing layers with static nuclei, each in its method's own structure. Any values in HSE06 or the RPA are instead single points on the r²SCAN+rVV10 structures. Each layer's type of structure is assumed, and it may never have been made in that form. The cell is hexagonal, with 5 atoms. In the polar form the planes are stacked as AbBcA from the bottom, so that the lower metal is fourfold and the upper one sixfold, and reversal swaps those. The polar shift is the middle anion's height over the metals' mean. A metal counts as sixfold if its second distance to that anion is under 1.38 times its first, unless both metals' are over 1.3 times and they have slid over 0.3 of the lattice constant from the stacking AbCaB. The barrier is the top of the path over the polar form, with that form's lattice held. Polarisations, energies and gaps weren't checked against measurements. r²SCAN+rVV10's polar displacements are 21% off those measured in bulk crystals."], "members": [{"member": "Ga₂S₂Se (S–Ga–S–Ga–Se from the bottom)", "note": "Its two polarities differ, and r²SCAN+rVV10's barrier back is 53 meV.", "r²SCAN+rVV10": 532.78, "r²SCAN": 587.08, "PBEsol": 430.36, "LDA": 412.65, "HSE06": 588.69}, {"member": "Ga₂S₃", "r²SCAN+rVV10": 437.73, "r²SCAN": 489.74, "PBEsol": 339.54, "LDA": 324.22, "HSE06": 488.29}], "agreement": {"margin": 0.5, "all methods": {"on_each_member's_sign": {"agree": 2, "disagree": 0}, "on_each_pair's_order": {"agree": 1, "disagree": 0}}, "r²SCAN against r²SCAN+rVV10": {"on_each_member's_sign": {"agree": 2, "disagree": 0}, "on_each_pair's_order": {"agree": 1, "disagree": 0}, "mean_difference": 53.2, "mean_absolute_difference_as_percent_of_the_mean_size": 11.0, "mean_absolute_difference_in_changes_between_members_as_percent_of_their_mean_size": 2.4}, "PBEsol against r²SCAN+rVV10": {"on_each_member's_sign": {"agree": 2, "disagree": 0}, "on_each_pair's_order": {"agree": 1, "disagree": 0}, "mean_difference": -100.0, "mean_absolute_difference_as_percent_of_the_mean_size": 20.7, "mean_absolute_difference_in_changes_between_members_as_percent_of_their_mean_size": 4.5}, "LDA against r²SCAN+rVV10": {"on_each_member's_sign": {"agree": 2, "disagree": 0}, "on_each_pair's_order": {"agree": 1, "disagree": 0}, "mean_difference": -117.0, "mean_absolute_difference_as_percent_of_the_mean_size": 24.1, "mean_absolute_difference_in_changes_between_members_as_percent_of_their_mean_size": 7.0}, "HSE06 against r²SCAN+rVV10": {"on_each_member's_sign": {"agree": 2, "disagree": 0}, "on_each_pair's_order": {"agree": 1, "disagree": 0}, "mean_difference": 53.2, "mean_absolute_difference_as_percent_of_the_mean_size": 11.0, "mean_absolute_difference_in_changes_between_members_as_percent_of_their_mean_size": 5.6}}}, {"quantity": "the polar shift, in Å", "methods_and_checks": ["Plane-wave PAW DFT in VASP, for free-standing layers with static nuclei, each in its method's own structure. Any values in HSE06 or the RPA are instead single points on the r²SCAN+rVV10 structures. Each layer's type of structure is assumed, and it may never have been made in that form. The cell is hexagonal, with 5 atoms. In the polar form the planes are stacked as AbBcA from the bottom, so that the lower metal is fourfold and the upper one sixfold, and reversal swaps those. The polar shift is the middle anion's height over the metals' mean. A metal counts as sixfold if its second distance to that anion is under 1.38 times its first, unless both metals' are over 1.3 times and they have slid over 0.3 of the lattice constant from the stacking AbCaB. The barrier is the top of the path over the polar form, with that form's lattice held. Polarisations, energies and gaps weren't checked against measurements. r²SCAN+rVV10's polar displacements are 21% off those measured in bulk crystals."], "members": [{"member": "Ga₂S₂Se (S–Ga–S–Ga–Se from the bottom)", "note": "Its two polarities differ, and r²SCAN+rVV10's barrier back is 53 meV.", "r²SCAN+rVV10": 0.337, "r²SCAN": 0.337, "PBEsol": 0.351, "LDA": 0.351}, {"member": "Ga₂S₃", "r²SCAN+rVV10": 0.323, "r²SCAN": 0.323, "PBEsol": 0.335, "LDA": 0.335}], "agreement": {"margin": 0.01, "all methods": {"on_each_member's_sign": {"agree": 2, "disagree": 0}, "on_each_pair's_order": {"agree": 1, "disagree": 0}}, "r²SCAN against r²SCAN+rVV10": {"on_each_member's_sign": {"agree": 2, "disagree": 0}, "on_each_pair's_order": {"agree": 1, "disagree": 0}, "mean_difference": 0.0, "mean_absolute_difference_as_percent_of_the_mean_size": 0.0, "mean_absolute_difference_in_changes_between_members_as_percent_of_their_mean_size": 0.0}, "PBEsol against r²SCAN+rVV10": {"on_each_member's_sign": {"agree": 2, "disagree": 0}, "on_each_pair's_order": {"agree": 1, "disagree": 0}, "mean_difference": 0.013, "mean_absolute_difference_as_percent_of_the_mean_size": 3.9, "mean_absolute_difference_in_changes_between_members_as_percent_of_their_mean_size": 14.3}, "LDA against r²SCAN+rVV10": {"on_each_member's_sign": {"agree": 2, "disagree": 0}, "on_each_pair's_order": {"agree": 1, "disagree": 0}, "mean_difference": 0.013, "mean_absolute_difference_as_percent_of_the_mean_size": 3.9, "mean_absolute_difference_in_changes_between_members_as_percent_of_their_mean_size": 14.3}}}, {"quantity": "the gap, in eV", "methods_and_checks": ["Plane-wave PAW DFT in VASP, for free-standing layers with static nuclei, each in its method's own structure. Any values in HSE06 or the RPA are instead single points on the r²SCAN+rVV10 structures. Each layer's type of structure is assumed, and it may never have been made in that form. The cell is hexagonal, with 5 atoms. In the polar form the planes are stacked as AbBcA from the bottom, so that the lower metal is fourfold and the upper one sixfold, and reversal swaps those. The polar shift is the middle anion's height over the metals' mean. A metal counts as sixfold if its second distance to that anion is under 1.38 times its first, unless both metals' are over 1.3 times and they have slid over 0.3 of the lattice constant from the stacking AbCaB. The barrier is the top of the path over the polar form, with that form's lattice held. Polarisations, energies and gaps weren't checked against measurements. r²SCAN+rVV10's polar displacements are 21% off those measured in bulk crystals."], "members": [{"member": "Ga₂S₂Se (S–Ga–S–Ga–Se from the bottom)", "note": "Its two polarities differ, and r²SCAN+rVV10's barrier back is 53 meV.", "r²SCAN+rVV10": 1.432, "r²SCAN": 1.437, "PBEsol": 0.952, "PBEsol with spin–orbit coupling": 0.816, "LDA": 0.93, "HSE06": 1.849}, {"member": "Ga₂S₃", "r²SCAN+rVV10": 2.18, "r²SCAN": 2.205, "PBEsol": 1.75, "PBEsol with spin–orbit coupling": 1.75, "LDA": 1.687, "HSE06": 2.755}], "agreement": {"margin": 0.02, "all methods": {"on_each_member's_sign": {"agree": 2, "disagree": 0}, "on_each_pair's_order": {"agree": 1, "disagree": 0}}, "r²SCAN against r²SCAN+rVV10": {"on_each_member's_sign": {"agree": 2, "disagree": 0}, "on_each_pair's_order": {"agree": 1, "disagree": 0}, "mean_difference": 0.015, "mean_absolute_difference_as_percent_of_the_mean_size": 0.8, "mean_absolute_difference_in_changes_between_members_as_percent_of_their_mean_size": 2.7}, "PBEsol against r²SCAN+rVV10": {"on_each_member's_sign": {"agree": 2, "disagree": 0}, "on_each_pair's_order": {"agree": 1, "disagree": 0}, "mean_difference": -0.455, "mean_absolute_difference_as_percent_of_the_mean_size": 25.2, "mean_absolute_difference_in_changes_between_members_as_percent_of_their_mean_size": 6.7}, "PBEsol with spin–orbit coupling against r²SCAN+rVV10": {"on_each_member's_sign": {"agree": 2, "disagree": 0}, "on_each_pair's_order": {"agree": 1, "disagree": 0}, "mean_difference": -0.523, "mean_absolute_difference_as_percent_of_the_mean_size": 29.0, "mean_absolute_difference_in_changes_between_members_as_percent_of_their_mean_size": 24.9}, "LDA against r²SCAN+rVV10": {"on_each_member's_sign": {"agree": 2, "disagree": 0}, "on_each_pair's_order": {"agree": 1, "disagree": 0}, "mean_difference": -0.497, "mean_absolute_difference_as_percent_of_the_mean_size": 27.5, "mean_absolute_difference_in_changes_between_members_as_percent_of_their_mean_size": 1.2}, "HSE06 against r²SCAN+rVV10": {"on_each_member's_sign": {"agree": 2, "disagree": 0}, "on_each_pair's_order": {"agree": 1, "disagree": 0}, "mean_difference": 0.496, "mean_absolute_difference_as_percent_of_the_mean_size": 27.5, "mean_absolute_difference_in_changes_between_members_as_percent_of_their_mean_size": 21.1}}}]}